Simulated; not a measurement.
{"formula": "Ba3Ga3TaSi2O14", "space_group": "P321", "property": "lattice thermal conductivity", "of": {"temperature_K": 300}, "method": {"name": "the phonons' Boltzmann equation with three-phonon, four-phonon and isotope scattering, and wave-like tunnelling between branches, on forces from r²SCAN", "program": "The DFT code, phono3py 4.13 and FourPhonon 1.3, with our own scripts for the force constants", "known_error": "In our test of r²SCAN near 300 K on 44 crystals that are bonded in three dimensions, it lay typically 13% above single crystals' measured values and 50% above polycrystals', and one in ten was off by a factor of 2."}, "notes": ["The conductivity is a mean over directions, for the perfect lattice as it is at 0 K, whether or not that survives to this temperature.", "The force constants were fitted to the forces in 62 randomly displaced supercells, with Born charges found by perturbation theory with r²SCAN.", "The strongest bonds set the cubic forces' share, which says little of a loosely held atom.", "The carriers' medians are weighted by the heat that each mode carries, and that of the free path needn't be the product of the other two. These medians follow whichever modes still carry the heat, so more scattering can raise them.", "Branches are counted from the lowest at each wavevector.", "The phonons' mesh has 225 wavevectors, and a listed mode's share of the heat is that of all its equivalent wavevectors together. The modes nearest Γ also stand for the longer waves that the mesh misses, so their shares, and those of the lowest frequencies, depend on the mesh.", "Tunnelling between branches is in the conductivity, and is left out of the shares of the heat and of the medians.", "The grains' walls are taken to scatter every phonon. The values by axis within one grain have the bulk crystal's tunnelling.", "An element's sites are numbered in the order in which the structure lists them.", "Wavevectors q are in the reciprocal axes of the conventional cell.", "The values leave out spin–orbit coupling.", "The remaining notes are on the crystal's structure and ground state.", "In a wide-gap oxide of Ti, V, Nb, Ta, Mo or W, the gap in r²SCAN is typically 0 to 15% below the measured edge of absorption, by our tests."], "structure": {"cell": {"a": 8.538, "c": 5.195}, "sites": [["Ba", "3e", 0.4311, 0, 0], ["Ga", "3f", 0.7441, 0, 0.5], ["Ta", "1a", 0, 0, 0], ["Si", "2d", "1/3", "2/3", 0.4808], ["O", "2d", "1/3", "2/3", 0.7878], ["O", "6g", 0.1074, 0.2171, 0.7741], ["O", "6g", 0.176, 0.7014, 0.3553]], "relaxed_in": "r²SCAN", "starting_structure": "a measured one from the Crystallography Open Database"}, "values": {"conductivity_W_per_m_K": 2.9, "conductivity_by_axis_W_per_m_K": {"a": 2.5, "b": 2.5, "c": 3.8}, "isotopically_pure_conductivity_W_per_m_K": 2.9, "conductivity_in_100_nm_grains_W_per_m_K": 2.0, "conductivity_by_axis_within_one_100_nm_grain_W_per_m_K": {"a": 1.7, "b": 1.7, "c": 2.7}, "frequency_below_which_heat_is_carried_in_100_nm_grains_cm-1": {"50%": 51, "90%": 188}, "percent_of_heat_by_the_lowest_three_branches_in_100_nm_grains": 74, "lattice_thermal_diffusivity_mm2_per_s": 1.4, "isochoric_heat_capacity_MJ_per_m3_K": 2.14, "heat_carriers": {"median_free_path_nm": 47, "median_speed_km_per_s": 2.6, "median_lifetime_ps": 14, "percent_of_heat_capacity_that_carries_half_the_heat": 0.49}, "frequency_below_which_heat_is_carried_cm-1": {"50%": 45, "90%": 137}, "percent_of_heat_by_frequency_cm-1": {"0 to 25": 14, "25 to 50": 46, "50 to 75": 23, "75 to 100": 3, "100 to 125": 3, "125 to 150": 2, "150 to 175": 2, "175 to 200": 1, "200 to 225": 1, "over 225": 5}, "percent_of_heat_by_branch": {"1": 30, "2": 30, "3": 23, "4": 1, "5": 1, "6": 1, "7 to 69": 14}, "modes_that_carry_the_most_heat": [{"branch": 1, "at": "q = (1/5, 0, 0)", "equivalent_wavevectors": 6, "frequency_cm-1": 25, "speed_km_per_s": 2.6, "lifetime_ps": 48, "percent_of_heat": 8.8}, {"branch": 3, "at": "q = (1/5, 0, 0)", "equivalent_wavevectors": 6, "frequency_cm-1": 45, "speed_km_per_s": 4.4, "lifetime_ps": 13, "percent_of_heat": 6.4}, {"branch": 2, "at": "q = (1/5, 0, 0)", "equivalent_wavevectors": 6, "frequency_cm-1": 29, "speed_km_per_s": 3.0, "lifetime_ps": 27, "percent_of_heat": 6.0}, {"branch": 3, "at": "q = (0, 0, 1/9)", "equivalent_wavevectors": 2, "frequency_cm-1": 39, "speed_km_per_s": 5.4, "lifetime_ps": 27, "percent_of_heat": 5.4}, {"branch": 1, "at": "q = (0, 1/5, 1/9)", "equivalent_wavevectors": 6, "frequency_cm-1": 31, "speed_km_per_s": 2.4, "lifetime_ps": 36, "percent_of_heat": 4.4}, {"branch": 2, "at": "q = (0, 1/5, 1/9)", "equivalent_wavevectors": 6, "frequency_cm-1": 32, "speed_km_per_s": 2.6, "lifetime_ps": 30, "percent_of_heat": 4.4}, {"branch": 3, "at": "q = (0, 1/5, 1/9)", "equivalent_wavevectors": 6, "frequency_cm-1": 61, "speed_km_per_s": 4.4, "lifetime_ps": 11, "percent_of_heat": 4.3}, {"branch": 3, "at": "q = (1/5, 0, 1/9)", "equivalent_wavevectors": 6, "frequency_cm-1": 60, "speed_km_per_s": 4.3, "lifetime_ps": 10, "percent_of_heat": 4.0}], "heat_capacity_weighted_anharmonic_linewidth_percent_of_frequency": 2.4, "cubic_forces_at_classical_thermal_displacements_percent_of_harmonic": 15, "four_phonon_percent_of_heat_carrying_phonons_scattering": 8, "tunnelling_percent_of_conductivity": 13}, "ground_state": {"method": "r²SCAN", "program": "dft", "energy_above_hull_meV_per_atom": 0, "magnetic_order": "none"}, "notes_on_the_results": {"notes": ["The conductivity would be 8% higher without four-phonon scattering, and unchanged in the relaxation-time approximation.", "Our own correction for the longest sound waves, which phono3py's mesh samples poorly, gives 18% of the conductivity.", "Tunnelling isn't calculated again for the mean values without four-phonon scattering, with one isotope of each element and in grains, but is held at 0.38 W/(m K).", "By the fitted force constants, the lowest optical mode at Γ is 82 cm⁻¹, with 42% of its kinetic energy on O (34% on O3), 39% on Ba and 11% on Ta; and the lowest mode of the waves that double the cell, at M, is 53 cm⁻¹, with 39% of its kinetic energy on Ta, 32% on O (26% on O2) and 18% on Ga.", "A separate calculation of its harmonic spectrum, by frozen waves, found no imaginary mode at its own wavevectors."]}, "run_times": {"this_property": ["Drawing of randomly displaced supercells: 2 s on 4 vCPUs (AMD EPYC).", "r²SCAN single point, 66 runs: from 9 s (69 atoms, 4 k-points) to 37 s (115 atoms, 6 k-points) on 16 vCPUs (AMD EPYC), summing to 17 min.", "r²SCAN DFPT permittivity and Born charges with their ground state (23 atoms, 36 k-points, further k-points of its own for the field's response): 25 s on 16 vCPUs (AMD EPYC).", "phono3py and FourPhonon, phonon Boltzmann transport with three-phonon scattering and randomly sampled four-phonon processes, after a fit of force constants to given forces (23 atoms, 225 three-phonon q-points): 3.2 min on 16 vCPUs (Intel Xeon).", "Together these used 5.6 vCPU-hours."]}}